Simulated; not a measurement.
{"material": "amorphous Ta₅₉Ba₂₃Si₁₈ oxide", "family": "optical oxide films and glasses", "design": {"base": "Ta", "second": "Si", "second_percent": 18, "third": "Ba", "third_percent": 23, "fourth": null, "fourth_percent": 0}, "nominal_atomic_percent": {"Ba": 7.5, "O": 67.37, "Si": 5.87, "Ta": 19.25}, "method": "One cell of this glass, which learned potentials quenched from the melt and DFT then relaxed. One cell's values scatter about the glass's. Springs kept the hot anions from pairing. So fast a quench leaves more disorder than a real glass has, and the composition may really crystallise or unmix. VASP then calculated the cells in r²SCAN+rVV10 at one k-point, without spin. A cell counts as relaxed if no force is over 0.15 eV/Å. A learned potential proposes how the ions follow a strain or a field, and directions in which it slides are pinned. That can leave one cell's modulus a fifth too high. The moduli are Voigt's averages, an upper bound. Neighbours are counted within 1.32 times the cation's usual distance to its three nearest anions, and their means are over the cations. The mean bond length averages each kind of bond's median. The formation energy is from the elements' crystals and molecules, whose runs had their own cutoff and k-meshes, with no correction. The electrons' responses are plain r²SCAN's. The spectrum is of independent electrons on a finer mesh, with the empty bands raised by HSE06's shift. Tauc's line is fitted where α is 30,000 to 200,000 per cm, and no gap is given where it ends well below the cells' lowest transitions. The index is at 633 nm, from ε∞ in a finite field, with that spectrum's dispersion.", "check_against_measurements": {"summary": "Against measurements on dense films and bulk glasses of oxides and oxynitrides, this method's mean error, and its root-mean-square error in a change, were: density 1% low and 5% (45 cases); Young's modulus 18% low and 21% (29 cases); index 1% high and 3% (34 cases); dielectric constant κ 3% low and 37% (76 cases); Tauc gap 13% low and 23% (31 cases, and 1 with no value). Over amorphous materials of all sorts, they were 1% high and 2% for 50 bond lengths, and 1% high and 13% for 53 coordination numbers. No formation energy or thermal conductivity was compared.", "properties": {"density": {"bar": "met", "least_change_taken_as_resolved": "12%"}, "Young's modulus": {"bar": "missed, with an error in a change of 21% (23% among films), against a bar of 11% and 64% for predicting no change", "least_change_taken_as_resolved": "26%"}, "refractive index": {"bar": "missed, with an error in a change of 4.1% among films, against a bar of 3.5% and 19% for predicting no change", "least_change_taken_as_resolved": "7%"}, "dielectric constant κ": {"bar": "missed, with an error in a change of 37% (45% among films), against a bar of 15% and 90% for predicting no change", "least_change_taken_as_resolved": "57%"}, "Tauc gap": {"bar": "missed, with an error in a change of 23%, against a bar of 9% and 39% for predicting no change", "least_change_taken_as_resolved": "26%"}, "mean bond length": {"bar": "missed, with an error in a change of 2.7% among films, against a bar of 2% and 22% for predicting no change", "least_change_taken_as_resolved": "4%"}, "mean coordination number": {"bar": "missed, with an error in a change of 13% (15% among films), against a bar of 10% and 69% for predicting no change", "least_change_taken_as_resolved": "17%"}}}, "atoms_in_the_cell": {"Ba": 7, "O": 69, "Si": 6, "Ta": 20}, "density_g_per_cm3": 6.325, "youngs_modulus_gpa": 73.855, "mean_coordination": 5.667, "mean_bond_length_angstrom": 2.151, "formation_energy_ev_per_atom": -3.112, "static_dielectric_constant": 13.344, "refractive_index": 1.915, "tauc_gap_ev": 4.986, "bulk_modulus_gpa": 57.033, "shear_modulus_gpa": 28.756, "electronic_dielectric_constant": 3.547, "hse06_gap_between_levels_at_gamma_ev": 4.532, "failures": [], "structure_from_the_learned_potential": {"cubic_cell_side_angstrom": 11.689, "positions_angstrom": {"Ba": [[9.714, 9.835, 7.46], [6.482, 8.154, 6.253], [5.834, 7.884, 1.281], [2.447, 10.851, 10.213], [7.193, 0.34, 4.346], [1.499, 3.469, 3.124], [4.388, 1.094, 7.529]], "O": [[7.794, 0.807, 10.259], [9.544, 2.73, 10.112], [3.494, 3.939, 7.369], [2.997, 6.126, 9.338], [7.275, 10.246, 8.054], [11.384, 5.317, 6.425], [7.295, 5.518, 9.514], [4.728, 3.987, 9.694], [8.487, 4.399, 5.45], [1.389, 7.112, 6.911], [10.598, 7.621, 2.368], [2.688, 2.126, 9.357], [9.418, 10.044, 11.567], [2.16, 5.154, 5.267], [8.518, 1.858, 6.069], [2.772, 8.782, 8.666], [8.451, 7.209, 7.618], [4.96, 11.076, 9.324], [11.496, 7.399, 11.519], [3.243, 1.435, 0.183], [0.648, 5.869, 2.052], [11.214, 3.29, 4.55], [2.218, 1.555, 5.4], [0.946, 4.302, 8.556], [7.326, 3.407, 3.231], [2.419, 11.06, 7.117], [10.626, 10.28, 2.766], [5.992, 0.07, 0.75], [4.792, 2.409, 2.149], [6.603, 5.85, 3.216], [9.69, 8.199, 9.672], [6.016, 4.772, 6.414], [5.67, 4.822, 0.951], [4.661, 0.015, 3.288], [4.416, 4.477, 4.018], [7.929, 8.991, 2.193], [5.226, 6.539, 10.774], [2.997, 10.867, 1.469], [0.455, 9.71, 6.243], [2.388, 3.927, 11.074], [10.721, 2.444, 1.789], [4.249, 6.702, 6.428], [10.222, 5.262, 8.784], [9.859, 0.783, 0.205], [6.925, 9.96, 10.767], [7.136, 3.209, 11.022], [3.147, 8.873, 5.534], [9.748, 1.103, 3.932], [7.399, 2.784, 8.417], [10.629, 3.036, 7.338], [0.366, 6.938, 4.487], [8.683, 9.751, 4.887], [5.577, 8.519, 8.945], [5.978, 2.216, 5.844], [3.693, 8.691, 11.243], [2.101, 10.781, 4.064], [8.786, 7.097, 4.245], [5.02, 8.843, 3.484], [11.07, 4.39, 0.035], [5.252, 10.635, 5.674], [9.054, 6.31, 11.415], [1.359, 8.531, 2.646], [0.045, 9.87, 9.437], [8.324, 0.003, 1.914], [11.315, 0.567, 6.088], [0.566, 10.055, 0.41], [0.537, 0.459, 2.332], [0.766, 1.807, 11.143], [9.469, 5.191, 2.316]], "Si": [[6.208, 10.074, 9.234], [0.431, 7.222, 2.896], [7.969, 2.395, 9.905], [0.929, 6.087, 5.742], [2.312, 2.328, 10.914], [11.222, 4.464, 7.782]], "Ta": [[10.934, 9.107, 10.884], [5.702, 4.04, 2.681], [8.906, 6.518, 9.224], [1.403, 11.667, 5.664], [8.323, 5.333, 3.783], [10.513, 6.018, 0.827], [1.277, 10.397, 2.117], [4.448, 0.626, 1.516], [4.121, 5.018, 5.921], [10.358, 2.149, 5.638], [9.261, 8.866, 3.362], [7.977, 11.283, 0.022], [4.115, 10.119, 4.358], [10.762, 2.497, 11.591], [7.242, 3.291, 6.552], [1.973, 8.894, 6.932], [10.221, 0.514, 2.263], [2.76, 4.299, 9.131], [6.012, 4.776, 10.699], [4.047, 7.737, 9.773]]}}, "structure_relaxed_by_dft": {"cubic_cell_side_angstrom": 11.54, "positions_angstrom": {"Ba": [[9.503, 10.584, 7.245], [6.502, 8.005, 6.165], [5.529, 7.88, 1.486], [2.522, 10.811, 10.139], [6.947, 0.305, 4.219], [1.661, 3.407, 3.083], [4.272, 1.039, 7.383]], "O": [[7.723, 0.735, 9.978], [9.46, 2.667, 9.854], [3.608, 3.859, 7.269], [2.973, 6.059, 9.259], [7.174, 10.074, 7.869], [11.192, 5.292, 6.311], [7.223, 5.429, 9.492], [4.715, 3.922, 9.588], [8.653, 4.061, 5.354], [1.132, 7.167, 7.002], [10.508, 7.534, 2.299], [2.753, 2.103, 9.347], [9.407, 9.912, 11.235], [2.169, 5.259, 5.33], [8.345, 1.645, 6.112], [2.831, 8.727, 8.65], [8.32, 6.752, 7.37], [4.917, 10.884, 9.185], [11.429, 7.326, 11.251], [3.307, 1.655, 0.412], [0.717, 5.788, 2.02], [11.104, 3.438, 4.322], [2.3, 1.506, 5.193], [1.009, 4.196, 8.334], [7.321, 3.295, 3.31], [2.072, 11.118, 7.209], [10.514, 10.167, 2.718], [5.942, 0.117, 0.587], [4.908, 2.04, 2.588], [6.58, 5.68, 3.092], [9.576, 8.158, 9.315], [6.119, 4.774, 5.99], [5.388, 4.403, 1.015], [4.71, 10.833, 2.981], [4.241, 4.45, 3.927], [7.8, 8.805, 2.218], [5.16, 6.42, 10.854], [2.821, 10.849, 1.316], [0.202, 9.778, 6.086], [2.324, 3.977, 10.958], [10.527, 2.481, 1.706], [4.272, 6.641, 6.57], [10.184, 5.174, 8.76], [9.7, 0.8, 0.17], [6.886, 9.755, 10.599], [7.126, 3.113, 10.963], [2.791, 8.922, 5.842], [9.449, 1.264, 3.806], [7.194, 2.787, 8.316], [10.476, 2.994, 7.203], [0.403, 6.993, 4.446], [8.568, 9.691, 4.839], [5.597, 8.302, 8.857], [5.809, 2.182, 5.712], [3.715, 8.633, 11.192], [2.044, 10.577, 3.955], [8.713, 6.949, 4.221], [4.722, 8.183, 3.904], [10.973, 4.378, 11.484], [5.05, 10.487, 5.621], [8.965, 6.345, 11.286], [1.441, 8.425, 2.49], [0.3, 9.563, 8.977], [8.206, 11.427, 1.853], [11.149, 0.832, 5.784], [0.497, 9.983, 0.269], [0.487, 0.539, 2.375], [0.818, 1.761, 11.054], [9.375, 5.1, 2.247]], "Si": [[6.156, 9.876, 9.089], [0.5, 7.154, 2.841], [7.866, 2.349, 9.748], [0.887, 6.158, 5.748], [2.341, 2.371, 10.892], [11.093, 4.407, 7.658]], "Ta": [[10.881, 8.949, 10.501], [5.633, 3.878, 2.78], [8.81, 6.416, 9.048], [1.305, 0.024, 5.536], [8.289, 5.164, 3.733], [10.426, 5.983, 0.792], [1.163, 10.303, 2.029], [4.452, 0.506, 1.549], [4.119, 5.027, 5.871], [10.087, 2.405, 5.386], [9.16, 8.732, 3.361], [7.92, 11.104, 11.485], [3.891, 9.697, 4.46], [10.647, 2.508, 11.368], [7.149, 3.164, 6.429], [1.519, 8.993, 7.224], [10.041, 0.586, 2.201], [2.774, 4.237, 9.016], [5.944, 4.678, 10.668], [4.032, 7.642, 9.716]]}}, "run_times": ["melt and quench on the learned potential PET-MAD-S 1.6 (with VASP's single points, to correct its pressure), 6 runs (102 to 104 atoms): 9,008 to 10,919 s each on 4 vCPUs (AMD EPYC).", "r²SCAN+rVV10 relaxation in VASP, 6 runs (102 to 104 atoms): 922 to 2,841 s each on 16 vCPUs (AMD EPYC).", "r²SCAN response to a field in VASP, 4 runs (102 to 104 atoms): 1,954 to 3,166 s each on 16 vCPUs (AMD EPYC).", "r²SCAN+rVV10 force constants in VASP, 4 runs (102 to 104 atoms): 578 to 1,176 s each on 16 vCPUs (AMD EPYC, Intel Xeon).", "r²SCAN+rVV10 elastic constants in VASP, 6 runs (102 to 104 atoms): 1,061 to 2,107 s each on 16 vCPUs (AMD EPYC, Intel Xeon).", "HSE06 levels in VASP, 4 runs (102 to 104 atoms): 272 to 440 s each on 16 vCPUs (AMD EPYC).", "r²SCAN optical spectrum in VASP, 4 runs (102 to 104 atoms): 741 to 1,504 s each on 16 vCPUs (AMD EPYC)."]}